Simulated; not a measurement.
{"formula": "HfZr3S8", "space_group": "R-3m", "property": "relaxed structure and formation energy", "method": {"name": "r²SCAN+rVV10", "program": "dft", "known_error": "On layered crystals in our tests, it missed measured formation enthalpies by 0.08 eV per atom and volumes by 1.9% on average. Its competing phases and elements may have used any of our builds. Put on one zero, their energies agreed within 0.13 meV per atom in nine of ten, but about one magnetic run in fifty ended in another state."}, "notes": ["The values with spin–orbit coupling rest on a further run, with no atom moved. All the others leave it out.", "The hull is built from a list of measured and predicted phases of these elements, in the same method. Most of those were relaxed by a learned potential and then loosely by DFT, which in a few left the potential's cell as it was.", "In our tests the cohesive energies of 22 transition metals missed by 0.4 eV per atom on average, and a compound carries its elements' errors in proportion.", "A label such as S1 counts that element's sites, in the structure's order.", "The formation energy is relative to hcp Hf, ω-Zr (lower in r²SCAN+rVV10 than its usual form) and orthorhombic S₈.", "Our list of phases has no other structure of this formula, so none was compared.", "The gap in r²SCAN+rVV10 is typically 20 to 30% too narrow, by our tests."], "structure": {"cell": {"a": 7.334, "c": 18.008}, "sites": [["Hf", "3a", 0, 0, 0], ["Zr", "9e", 0.5, 0, 0], ["S", "6c", 0, 0, 0.2533], ["S", "18h", 0.1653, 0.8347, 0.0798]], "relaxed_in": "r²SCAN+rVV10", "before_relaxation": {"source": "a calculated one from the Alexandria database", "space_group": "C2/m", "cell": {"a": 12.746, "b": 7.359, "c": 8.054, "beta": 122.36}, "sites": [["Hf", "2a", 0, 0, 0], ["Zr", "2b", 0, 0.5, 0], ["Zr", "4e", 0.25, 0.25, 0], ["S", "4i", 0.2372, 0, 0.2135], ["S", "4i", 0.2607, 0, 0.7853], ["S", "8j", 0.0103, 0.2475, 0.7866]]}}, "values": {"formation_energy_eV_per_atom": -1.79, "energy_above_hull_meV_per_atom": 8, "cohesive_energy_eV_per_atom": 5.89, "band_gap_eV": 1.1, "gap_is_direct": false, "least_direct_gap_eV": 1.16, "density_g_per_cm3": 4.21, "volume_Å3_per_atom": 23.3, "magnetic_order": "none", "formation_energy_with_spin_orbit_eV_per_atom": -1.79, "band_gap_with_spin_orbit_eV": 1.1, "least_direct_gap_with_spin_orbit_eV": 1.13, "dimensions_of_bonding": 2, "is_polar": false, "nearest_neighbours_Å": {"Hf–S": 2.54, "Zr–S": 2.56}, "neighbours": {"Hf": "6 S at 2.54 Å [HfS₆ octahedron]", "Zr": "6 S (2 at 2.56 and 4 at 2.57 Å) [ZrS₆ octahedron]", "S1": "3 Zr at 2.56 Å", "S2": "1 Hf at 2.54 Å and 2 Zr at 2.57 Å"}, "shortest_distances_of_other_pairs_Å": {"Hf–Zr": 3.67, "Zr–Zr": 3.67}, "lowest_mixture_of_other_formulas": [{"formula": "ZrS2", "space_group": "P-3m1", "share_of_atoms": 0.75, "formation_energy_eV_per_atom": -1.796, "structure_is_from": "the Materials Project"}, {"formula": "HfS2", "space_group": "P-3m1", "share_of_atoms": 0.25, "formation_energy_eV_per_atom": -1.806, "structure_is_from": "the Materials Project"}], "energy_above_that_mixture_meV_per_atom": 8}, "notes_on_the_results": {"notes": ["DFT reaches this structure both by itself and after a learned potential has taken the relaxation's first steps. No distortion of lower symmetry was looked for, except any that an order of spins or orbitals brings, so the crystal may be unstable against one.", "The crystal's relaxation began in space group C2/m with 12 atoms in the primitive cell, and ended within 0.03 Å of the higher symmetry of space group R-3m.", "Through its 6 S, Hf shares edges with 6 Zr. Through its 6 S, Zr shares edges with 2 Hf and 4 Zr.", "The strongest bonds, judged by their lengths, form layers, and the shortest contact between those is S–S at 3.76 Å.", "The relaxed crystal is itself among the listed phases, one from Alexandria.", "No moments survive from a start with parallel spins.", "The band gap is indirect, from a point near k = (0.13, 0.13, 0) to Γ. At their nearest, the two edges' k-points lie 0.21 Å⁻¹ apart. The least direct gap lies at Γ. Here k is in the reciprocal axes of the conventional cell."]}, "run_times": {"relaxation_and_ground_state": ["The learned potential PET-MAD, first guess at the structure, which DFT may not use (12 atoms): 18 s on 4 vCPUs (Intel Xeon).", "r²SCAN+rVV10 single point, 3 runs (12 atoms): from 7 s (24 k-points) to 13 s (3×3×3 k-mesh, spin-polarised) on 4 vCPUs (AMD EPYC), summing to 32 s.", "r²SCAN+rVV10 relaxation, 3 runs (12 atoms): from 8 s (3×3×3 k-mesh, 7 steps) to 12 s (5×5×5 k-mesh, 4 steps) on 16 vCPUs (AMD EPYC), summing to 30 s.", "r²SCAN+rVV10 relaxation (12 atoms, 24 k-points, 5 steps): 14 s on 4 vCPUs (AMD EPYC).", "r²SCAN+rVV10 single point with band energies (12 atoms, 3×3×3 k-mesh, bands at 78 k-points): 11 s on 16 vCPUs (AMD EPYC).", "r²SCAN+rVV10 single point with band energies (12 atoms, 3×3×3 k-mesh, bands at 14 k-points): 14 s on 4 vCPUs (AMD EPYC).", "r²SCAN+rVV10+SOC single point with band energies (12 atoms, 24 k-points, bands at 12 k-points): 14 s on 16 vCPUs (AMD EPYC).", "Together these used 20 vCPU-minutes."]}}